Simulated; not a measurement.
{"formula": "CePI", "space_group": "C2/m", "property": "magnetic ground state among collinear orders", "method": {"name": "r²SCAN+rVV10", "program": "dft", "known_error": "On compounds of Ce, Yb and the actinides in our tests, it told rightly whether a magnet has a net moment or is an antiferromagnet in 29 of 41, and gave moments to 30 of 43 that have no magnetic order. Its competing phases and elements may have used any of our builds. Put on one zero, their energies agreed within 0.13 meV per atom in nine of ten, but about one magnetic run in fifty ended in another state."}, "notes": ["The moments are spins alone, and a site's is that within a sphere whose radius is about 0.4 of its atom's shortest bond.", "The values with spin–orbit coupling rest on a further run, with no atom moved and the spins started along c. All the others leave it out. A small change in Ce's spin doesn't show that the coupling matters little.", "r²SCAN leaves the 4f electron of trivalent Ce at the Fermi level, which can make an insulator a metal. A partly filled 4f shell has several states in r²SCAN, and a calculation can end in one that is up to 0.1 eV per atom above the lowest.", "Beside the open 4f shell of trivalent Ce, Eu or Yb, the gap in r²SCAN+rVV10 usually opens at the 4f levels, and was 4 to 8 times too narrow in our tests on five oxides.", "The moment on Ce is the spin alone, without the orbital moment, which opposes the spin and is usually larger."], "caution": "Some of these results are doubtful; see the notes after them.", "structure": {"cell": {"a": 8.771, "b": 4.251, "c": 10.664, "beta": 97.55}, "sites": [["Ce", "4i", 0.1295, 0, 0.1549], ["P", "4i", 0.424, 0, 0.0701], ["I", "4i", 0.173, 0, 0.6553]], "relaxed_in": "r²SCAN+rVV10", "starting_structure": "a calculated one from the Alexandria database"}, "values": {"magnetic_order": "antiferromagnetic", "kind_of_order_is_decided_in_this_method": false, "net_moment_μB_per_formula_unit": 0.0, "site_moments_μB": {"Ce": [0.99, -0.99]}, "with_spin_orbit": {"sizes_of_spin_moments_μB": {"Ce": 0.98}}, "without_it_on_the_same_k_points": {"sizes_of_spin_moments_μB": {"Ce": 0.99}}, "list_of_orders": [{"order": "the ground state's order (spins opposed in none of the Ce–Ce pairs at 3.78 Å, all at 4.15 Å, half at 4.57 Å and half at 7.70 Å)", "energy_meV_per_magnetic_atom": -108}, {"order": "spins opposed in all of the Ce–Ce pairs at 3.78 Å, all at 4.15 Å, half at 4.57 Å and half at 7.70 Å", "energy_meV_per_magnetic_atom": -102}, {"order": "spins opposed in all of the Ce–Ce pairs at 3.78 Å, none at 4.15 Å, all at 4.57 Å and all at 7.70 Å", "energy_meV_per_magnetic_atom": -65}, {"order": "spins opposed in none of the Ce–Ce pairs at 3.78 Å, none at 4.15 Å, all at 4.57 Å and all at 7.70 Å", "energy_meV_per_magnetic_atom": -35}, {"order": "parallel spins", "energy_meV_per_magnetic_atom": 0}]}, "ground_state": {"method": "r²SCAN+rVV10", "program": "dft", "energy_above_hull_meV_per_atom": 71}, "notes_on_the_results": {"notes": ["By their coarse meshes of k-points, the list's energies can be several meV off.", "The magnetic order is undecided, since the states that were compared may fill their orbitals differently. The values are for the one that ends lowest. Spins are parallel out to 3.76 Å, and opposed in all of the Ce–Ce pairs at 4.25 Å and in half at 4.66 Å. The spins form (110) layers 1.0 to 2.8 Å apart, two up and two down.", "This is the lowest state found from 11 collinear starts. The list's distances and energies, per Ce, are from rougher runs with fewer k-points, on the structure relaxed from parallel spins. With the two compared states relaxed and with the full k-points, this state lies 111 meV per Ce below parallel spins. The list leaves out further states, from −28 up. In the list, the states at −65, −35 and 0 are metals.", "In our runs on such 4f spins, the parallel order and the best opposed one mostly lie within a few meV, so a difference this large probably comes from another filling of the 4f orbitals. So the order is in doubt."]}}